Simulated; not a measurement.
{"formula": "Zr5Fe4Ag", "space_group": "P4/mmm", "property": "Bader charges", "method": {"name": "r²SCAN, with Bader's analysis of the density", "program": "our DFT code", "known_error": "In our tests on over 100 crystals, our DFT code's and VASP's mean charges of an element differed by 0.01 e in the median, and by about 0.3 e at most, in perchlorates, where our DFT code's match a calculation with all the electrons."}, "notes": ["A Bader charge is not an oxidation state: in a salt it's usually smaller, and in an alloy it also counts how the atoms share the space.", "Our own script averages the atoms' charges, and gives any maximum of the density on a bond between two like atoms of a non-metal or metalloid to those atoms.", "Electrons between the atoms, as in an electride, count as an atom's unless the density has a maximum there.", "The remaining notes are on the crystal's structure and ground state.", "r²SCAN puts the magnetic metals Cr, Fe and Co too low in energy beside many of their compounds, so one that has been made can seem unstable, most of all where that element is among its competing phases.", "r²SCAN can give a metal moments that are too large, or that the real one lacks, and can choose the wrong order."], "caution": "The crystal's structure or ground state is in some doubt; see the notes after the results.", "structure": {"cell": {"a": 3.205, "c": 16.629}, "sites": [["Zr", "1a", 0, 0, 0], ["Zr", "2g", 0, 0, 0.189], ["Zr", "2g", 0, 0, 0.3785], ["Fe", "2h", 0.5, 0.5, 0.0949], ["Fe", "2h", 0.5, 0.5, 0.2873], ["Ag", "1d", 0.5, 0.5, 0.5]], "relaxed_in": "r²SCAN", "starting_structure": "a guess, made by putting other elements into a known structure and scaling its cell"}, "values": {"mean_charges_e": {"Zr": 1.23, "Fe": -1.26, "Ag": -1.07}, "mean_basin_volumes_Å3": {"Zr": 14.9, "Fe": 18.2, "Ag": 23.4}}, "ground_state": {"method": "r²SCAN", "program": "our DFT code", "energy_above_hull_meV_per_atom": 111, "magnetic_order": "antiferromagnetic", "kind_of_order_is_decided_in_this_method": false}, "notes_on_the_results": {"notes": ["The remaining notes are on the crystal's structure and ground state.", "The magnetic order is undecided, since the lowest states are too close to rank with confidence."]}, "run_times": {"this_property": ["Our DFT code, r²SCAN single point with Bader charges (10 atoms, 484 k-points, spin-polarised): 2.1 min on 4 vCPUs (AMD EPYC)."]}}